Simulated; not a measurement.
{"formula": "Y2Pd3Zn", "space_group": "P6_3/mmc", "property": "plasma frequency and Fermi velocity", "method": {"name": "r²SCAN", "program": "The DFT code and BoltzTraP2 26.3.1", "known_error": "In our tests on 28 metals, its plasma frequencies missed the measured ones by 13% in the median and were mostly too high, most of all in the magnets Fe and FeSn, at 1.7 and 2.6 times the measured."}, "notes": ["BoltzTraP2 interpolated the bands from 1296 irreducible k-points. The sums over the Fermi surface are at 300 K, without spin–orbit coupling. The plasma frequency is Drude's, unscreened. All electrons are taken to have one mean free path λ, which isn't calculated. Correlations that make electrons heavier are left out."], "structure": {"cell": {"a": 5.574, "c": 8.275}, "sites": [["Y", "4f", "1/3", "2/3", 0.0557], ["Pd", "6h", 0.8324, 0.6648, 0.25], ["Zn", "2a", 0, 0, 0]], "relaxed_in": "r²SCAN", "starting_structure": "a calculated one from the Alexandria database"}, "values": {"plasma_frequency_eV": 3.97, "rms_fermi_velocity_1e5_m_per_s": 4.72, "resistivity_times_mean_free_path_1e-16_ohm_m2": 15.8, "lowest_plasma_frequency_eV": 3.18, "highest_plasma_frequency_eV": 5.2, "resistivity_times_mean_free_path_along_best_axis_1e-16_ohm_m2": 10.2, "resistivity_times_mean_free_path_along_worst_axis_1e-16_ohm_m2": 22.0}, "ground_state": {"method": "r²SCAN", "program": "dft", "energy_above_hull_meV_per_atom": 54, "magnetic_order": "none"}, "notes_on_the_results": {"notes": ["The plasma frequency is 3.18 eV in the ab plane and 5.20 along c, with a root mean square of 3.97. On their own k-mesh, these sums have 0.50 states per eV and atom at the Fermi level.", "The resistivity times λ is 22.0 × 10⁻¹⁶ Ω m² in the ab plane and 10.2 along c, with a harmonic mean of 15.8."]}, "run_times": {"this_property": ["r²SCAN single point with band energies (12 atoms, 245 k-points, bands at 48 k-points): 20 s on 4 vCPUs (AMD EPYC).", "r²SCAN single point with band energies, 9 runs (12 atoms, 245 k-points): from 8 s (bands at 95 k-points) to 27 s (bands at 648 k-points) on 16 vCPUs (AMD EPYC), summing to 2.3 min.", "BoltzTraP2, band interpolation and Boltzmann transport, 5 runs (12 atoms, 10 bands): from 4 s (48 irreducible k-points) to 18 s (1,296 irreducible k-points) on 4 vCPUs (AMD EPYC), summing to 42 s.", "Together these used 41 vCPU-minutes."]}}